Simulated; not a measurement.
{"formula": "C17H14O8", "space_group": "P-1", "property": "orbital make-up of the electronic states", "method": {"name": "r²SCAN+rVV10, with Löwdin's projections of the states", "program": "our DFT code", "known_error": "In our tests on 61 crystals, our DFT code and VASP agreed within 0.05 eV on a centre and 1 point on a share nine times in ten, but another choice of orbitals often changes a share by 10 to 60% of itself, and typically moves a centre by 0.1 eV, or by 0.3 for an early metal's d and 0.7 for a metal's p."}, "notes": ["Our DFT code projects the states on free atoms' orbitals, made orthogonal by Löwdin's method, and our own script averages over energy, so counts and shares are approximate.", "A shell's centre is the mean energy of the middle 80% of its filled states, over all its element's atoms, and its marks are the means around their 10% and 90% points. Its count includes its share of the bonds, so a formally empty shell has one too.", "What a shell has below the lowest energy that is counted, as in the 2s bands of N, O and F, is left out, so its count can be short.", "Energies are from the valence-band top, and states are counted down to −12 eV. A shell may have gaps between its marks, so its centre is a mean and needn't be a level. Weight in a distant band can pull a mark far out, and the centre too.", "The shares of the highest filled and the lowest empty state are means over any states that are degenerate with them. Those within 0.3 eV can differ, since a flatter band nearby can outweigh that state.", "The rest of the states lies in shells that aren't named, such as most elements' outer s, or in no orbital, as between the atoms."], "caution": "The crystal's structure or ground state is in some doubt; see the notes after the results.", "values": {"filled_shells": {"C 2p": {"electrons_per_atom": 2.5, "centre_eV": -5.55, "lower_mark_eV": -9.7, "upper_mark_eV": -1.5}, "H 1s": {"electrons_per_atom": 0.7, "centre_eV": -5.68, "lower_mark_eV": -10.0, "upper_mark_eV": -3.1}, "O 2p": {"electrons_per_atom": 4.4, "centre_eV": -4.6, "lower_mark_eV": -8.7, "upper_mark_eV": -1.4}}, "shares_within_0.3_eV_of_the_valence_band_top_percent": {"C 2p": 68, "O 2p": 30, "the rest": 2}, "shares_within_0.3_eV_of_the_conduction_band_bottom_percent": {"C 2p": 69, "O 2p": 26, "H 1s": 1, "the rest": 4}, "shares_of_the_highest_filled_state_percent": {"C 2p": 70, "O 2p": 29, "the rest": 2}, "shares_of_the_lowest_empty_state_percent": {"C 2p": 69, "O 2p": 26, "H 1s": 1, "the rest": 4}}, "structure": {"cell": {"a": 7.95, "b": 8.02, "c": 12.732, "alpha": 79.98, "beta": 85.37, "gamma": 61.85}, "sites": [["C", "2i", 0.0161, 0.2573, 0.4972], ["C", "2i", 0.0404, 0.6561, 0.6087], ["C", "2i", 0.0543, 0.719, 0.8627], ["C", "2i", 0.0755, 0.4079, 0.3214], ["C", "2i", 0.0976, 0.8056, 0.4368], ["C", "2i", 0.1329, 0.7248, 0.9583], ["C", "2i", 0.1408, 0.524, 0.8204], ["C", "2i", 0.2157, 0.6272, 0.644], ["C", "2i", 0.2438, 0.3517, 0.9029], ["C", "2i", 0.2527, 0.5583, 0.0204], ["C", "2i", 0.2725, 0.7168, 0.1555], ["C", "2i", 0.2693, 0.7785, 0.4746], ["C", "2i", 0.2985, 0.372, 0.9944], ["C", "2i", 0.2942, 0.1565, 0.8831], ["C", "2i", 0.3313, 0.6851, 0.5788], ["C", "2i", 0.3648, 0.956, 0.7542], ["C", "2i", 0.3893, 0.8502, 0.4047], ["H", "2i", 0.0493, 0.8784, 0.3567], ["H", "2i", 0.0909, 0.8633, 0.9801], ["H", "2i", 0.1192, 0.78, 0.1703], ["H", "2i", 0.2346, 0.292, 0.4773], ["H", "2i", 0.278, 0.8954, 0.7981], ["H", "2i", 0.3059, 0.8185, 0.1016], ["H", "2i", 0.3136, 0.9408, 0.3321], ["H", "2i", 0.3497, 0.6716, 0.2301], ["H", "2i", 0.3423, 0.9785, 0.669], ["H", "2i", 0.3805, 0.2469, 0.052], ["H", "2i", 0.4303, 0.9329, 0.4471], ["H", "2i", 0.4672, 0.6584, 0.6084], ["H", "2i", 0.4785, 0.2684, 0.6178], ["H", "2i", 0.5148, 0.8623, 0.7742], ["O", "2i", 0.009, 0.4945, 0.2213], ["O", "2i", 0.0676, 0.1411, 0.1927], ["O", "2i", 0.1787, 0.2351, 0.5356], ["O", "2i", 0.2261, 0.3974, 0.3467], ["O", "2i", 0.2805, 0.5274, 0.7434], ["O", "2i", 0.3074, 0.1441, 0.7797], ["O", "2i", 0.3215, 0.024, 0.9541], ["O", "2i", 0.3325, 0.5441, 0.1109]], "relaxed_in": "r²SCAN+rVV10", "starting_structure": "a measured one from the Crystallography Open Database"}, "ground_state": {"method": "r²SCAN+rVV10", "program": "our DFT code", "energy_above_hull_meV_per_atom": 265, "magnetic_order": "none"}, "notes_on_the_results": {"notes": ["The remaining notes are on the crystal's structure and ground state.", "In our tests on crystals of molecules, so narrow a gap in r²SCAN+rVV10 was typically 25 to 40% narrower than HSE06's, which may itself be too narrow."]}, "run_times": {"this_property": ["Our DFT code, r²SCAN+rVV10 single point with density of states (78 atoms, 48 k-points, 320-point k-mesh for the density of states): 11 min on 16 vCPUs (Intel Xeon)."]}}